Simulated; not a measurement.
{"formula": "C40H24F4N2O8Rh2", "space_group": "P-1", "property": "electric field gradients and quadrupole couplings", "method": {"name": "r²SCAN+rVV10", "program": "dft", "known_error": "In our tests on 74 crystals, 83 quadrupole couplings of various elements lay typically 10% from the measured ones, and within 25% four times in five, though small ones can be far off."}, "notes": ["The gradients are for atoms at rest. Vzz is the tensor's principal value of largest size. A coupling is the size of eQVzz/h, for the isotope's tabulated quadrupole moment Q (Stone, IAEA, INDC(NDS)-0833, 2021). A site's number counts its element's sites in the structure's order.", "Our tests had no ²H, and no ¹⁴N in a molecule. Where water or a CH₃, NH₃ or NH₄ group turns, a measured coupling is an average, and can be far smaller."], "caution": "Some of these results are doubtful; see the notes after them.", "structure": {"cell": {"a": 9.747, "b": 10.83, "c": 11.181, "alpha": 66.22, "beta": 66.35, "gamma": 65.05}, "sites": [["N", "2i", 0.1508, 0.4694, 0.0141], ["H", "2i", 0.0143, 0.8496, 0.1302], ["H", "2i", 0.0999, 0.4497, 0.5734], ["H", "2i", 0.1458, 0.9165, 0.8149], ["H", "2i", 0.1405, 0.4847, 0.2446], ["H", "2i", 0.2483, 0.0736, 0.6635], ["H", "2i", 0.276, 0.1501, 0.1417], ["H", "2i", 0.2606, 0.2276, 0.4252], ["H", "2i", 0.2964, 0.7456, 0.6154], ["H", "2i", 0.3631, 0.3826, 0.6041], ["H", "2i", 0.3058, 0.9053, 0.3775], ["H", "2i", 0.3856, 0.3854, 0.814], ["H", "2i", 0.4357, 0.9198, 0.0835], ["Rh", "2i", 0.3818, 0.4826, 0.0085], ["C", "2i", 0.0189, 0.9574, 0.8341], ["C", "2i", 0.0171, 0.5095, 0.1105], ["C", "2i", 0.0257, 0.5136, 0.2325], ["C", "2i", 0.0585, 0.1221, 0.1697], ["C", "2i", 0.0703, 0.9153, 0.1338], ["C", "2i", 0.1082, 0.4504, 0.667], ["C", "2i", 0.1357, 0.4573, 0.9048], ["C", "2i", 0.2209, 0.0829, 0.1392], ["C", "2i", 0.2581, 0.4127, 0.6841], ["C", "2i", 0.2343, 0.8711, 0.1042], ["C", "2i", 0.2716, 0.4146, 0.8002], ["C", "2i", 0.3085, 0.9556, 0.1065], ["C", "2i", 0.3473, 0.113, 0.6011], ["C", "2i", 0.33, 0.7357, 0.0687], ["C", "2i", 0.3544, 0.1991, 0.4692], ["C", "2i", 0.3948, 0.7865, 0.5539], ["C", "2i", 0.3994, 0.8745, 0.4224], ["C", "2i", 0.4713, 0.077, 0.6522], ["C", "2i", 0.4828, 0.25, 0.391], ["C", "2i", 0.4886, 0.3416, 0.2499], ["O", "2i", 0.257, 0.6659, 0.063], ["O", "2i", 0.3794, 0.3617, 0.2032], ["O", "2i", 0.3984, 0.6065, 0.8135], ["O", "2i", 0.4781, 0.6992, 0.0467], ["F", "2i", 0.0292, 0.7573, 0.7943], ["F", "2i", 0.465, 0.9911, 0.7797]], "relaxed_in": "r²SCAN+rVV10", "starting_structure": "a measured one from the Crystallography Open Database"}, "values": {"sites": {"N": {"Vzz_1e21_V_per_m2": -6.67, "asymmetry": 0.21, "Vzz_axis": "at 59° to its shortest bond (to C)", "isotope": "14N", "quadrupole_coupling_size_MHz": 3.3, "highest_NQR_line_MHz": 2.65}, "H1": {"Vzz_1e21_V_per_m2": 2.85, "asymmetry": 0.04, "isotope": "2H", "quadrupole_coupling_size_MHz": 0.197, "highest_NQR_line_MHz": 0.15}, "H2": {"Vzz_1e21_V_per_m2": 2.91, "asymmetry": 0.06, "isotope": "2H", "quadrupole_coupling_size_MHz": 0.201, "highest_NQR_line_MHz": 0.154}, "H3": {"Vzz_1e21_V_per_m2": 2.89, "asymmetry": 0.06, "isotope": "2H", "quadrupole_coupling_size_MHz": 0.2, "highest_NQR_line_MHz": 0.153}, "H4": {"Vzz_1e21_V_per_m2": 2.86, "asymmetry": 0.08, "isotope": "2H", "quadrupole_coupling_size_MHz": 0.198, "highest_NQR_line_MHz": 0.152}, "H5": {"Vzz_1e21_V_per_m2": 2.94, "asymmetry": 0.07, "isotope": "2H", "quadrupole_coupling_size_MHz": 0.203, "highest_NQR_line_MHz": 0.156}, "H6": {"Vzz_1e21_V_per_m2": 2.82, "asymmetry": 0.06, "isotope": "2H", "quadrupole_coupling_size_MHz": 0.195, "highest_NQR_line_MHz": 0.149}, "H7": {"Vzz_1e21_V_per_m2": 2.87, "asymmetry": 0.04, "isotope": "2H", "quadrupole_coupling_size_MHz": 0.198, "highest_NQR_line_MHz": 0.15}, "H8": {"Vzz_1e21_V_per_m2": 2.83, "asymmetry": 0.04, "isotope": "2H", "quadrupole_coupling_size_MHz": 0.195, "highest_NQR_line_MHz": 0.148}, "H9": {"Vzz_1e21_V_per_m2": 2.88, "asymmetry": 0.05, "isotope": "2H", "quadrupole_coupling_size_MHz": 0.199, "highest_NQR_line_MHz": 0.152}, "H10": {"Vzz_1e21_V_per_m2": 2.89, "asymmetry": 0.07, "isotope": "2H", "quadrupole_coupling_size_MHz": 0.2, "highest_NQR_line_MHz": 0.153}, "H11": {"Vzz_1e21_V_per_m2": 2.87, "asymmetry": 0.08, "isotope": "2H", "quadrupole_coupling_size_MHz": 0.198, "highest_NQR_line_MHz": 0.152}, "H12": {"Vzz_1e21_V_per_m2": 2.86, "asymmetry": 0.03, "isotope": "2H", "quadrupole_coupling_size_MHz": 0.198, "highest_NQR_line_MHz": 0.15}, "Rh": {"Vzz_1e21_V_per_m2": -9.04, "asymmetry": 0.39}, "C1": {"Vzz_1e21_V_per_m2": 2.16, "asymmetry": 0.26}, "C2": {"Vzz_1e21_V_per_m2": 2.33, "asymmetry": 0.94}, "C3": {"Vzz_1e21_V_per_m2": 2.97, "asymmetry": 0.43}, "C4": {"Vzz_1e21_V_per_m2": -4.62, "asymmetry": 0.64}, "C5": {"Vzz_1e21_V_per_m2": 3.37, "asymmetry": 0.07}, "C6": {"Vzz_1e21_V_per_m2": 3.06, "asymmetry": 0.26}, "C7": {"Vzz_1e21_V_per_m2": 2.33, "asymmetry": 0.96}, "C8": {"Vzz_1e21_V_per_m2": 2.34, "asymmetry": 0.23}, "C9": {"Vzz_1e21_V_per_m2": 3.21, "asymmetry": 0.18}, "C10": {"Vzz_1e21_V_per_m2": 1.83, "asymmetry": 0.73}, "C11": {"Vzz_1e21_V_per_m2": 2.98, "asymmetry": 0.43}, "C12": {"Vzz_1e21_V_per_m2": 3.39, "asymmetry": 0.08}, "C13": {"Vzz_1e21_V_per_m2": 2.25, "asymmetry": 0.25}, "C14": {"Vzz_1e21_V_per_m2": 3.23, "asymmetry": 0.66}, "C15": {"Vzz_1e21_V_per_m2": 3.31, "asymmetry": 0.03}, "C16": {"Vzz_1e21_V_per_m2": 3.4, "asymmetry": 0.11}, "C17": {"Vzz_1e21_V_per_m2": 2.24, "asymmetry": 0.25}, "C18": {"Vzz_1e21_V_per_m2": -4.59, "asymmetry": 0.65}, "C19": {"Vzz_1e21_V_per_m2": 1.91, "asymmetry": 0.67}, "C20": {"Vzz_1e21_V_per_m2": 3.21, "asymmetry": 0.65}, "O1": {"Vzz_1e21_V_per_m2": 10.1, "asymmetry": 0.66, "isotope": "17O", "quadrupole_coupling_size_MHz": 6.28, "highest_NQR_line_MHz": 1.76}, "O2": {"Vzz_1e21_V_per_m2": 10.3, "asymmetry": 0.64, "isotope": "17O", "quadrupole_coupling_size_MHz": 6.4, "highest_NQR_line_MHz": 1.8}, "O3": {"Vzz_1e21_V_per_m2": 10.1, "asymmetry": 0.7, "isotope": "17O", "quadrupole_coupling_size_MHz": 6.22, "highest_NQR_line_MHz": 1.73}, "O4": {"Vzz_1e21_V_per_m2": 10.4, "asymmetry": 0.64, "isotope": "17O", "quadrupole_coupling_size_MHz": 6.41, "highest_NQR_line_MHz": 1.8}, "F1": {"Vzz_1e21_V_per_m2": 27.2, "asymmetry": 0.22}, "F2": {"Vzz_1e21_V_per_m2": 27.2, "asymmetry": 0.2}}}, "ground_state": {"method": "r²SCAN+rVV10", "program": "dft", "energy_above_hull_meV_per_atom": 264, "magnetic_order": "none"}, "notes_on_the_results": {"notes": ["By Löwdin's projections, N's p orbital along the axis of Vzz holds 1.53 electrons, and the two across it 1.17 each on average. These counts move charge from anions to cations, so they compare only between sites with like neighbours, and to about 0.03 electron. In our tests such counts followed large changes of a gradient, but not always those of about 10%.", "Where the asymmetry is near 1, Vzz's sign and axis say little.", "The remaining notes are on the crystal's structure and ground state.", "In our tests on compounds of Rh, Ir, Pd, Pt or Au with oxygen or a halogen, so narrow a gap in r²SCAN+rVV10 was typically 45 to 65% narrower than HSE06's, which may itself be too wide."]}, "run_times": {"this_property": ["r²SCAN+rVV10 single point with electric field gradients (80 atoms, 48 k-points): 54 s on 16 vCPUs (AMD EPYC).", "r²SCAN+rVV10 single point (80 atoms, 48 k-points): 89 s on 16 vCPUs (AMD EPYC).", "Together these used 38 vCPU-minutes."]}}